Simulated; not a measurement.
{"formula": "C11H12Cl2N6O", "space_group": "P-1", "property": "electric field gradients and quadrupole couplings", "method": {"name": "r²SCAN+rVV10", "program": "dft", "known_error": "In our tests on 74 crystals, 83 quadrupole couplings of various elements lay typically 10% from the measured ones, and within 25% four times in five, though small ones can be far off."}, "notes": ["The gradients are for atoms at rest. Vzz is the tensor's principal value of largest size. A coupling is the size of eQVzz/h, for the isotope's tabulated quadrupole moment Q (Stone, IAEA, INDC(NDS)-0833, 2021). A site's number counts its element's sites in the structure's order.", "Our tests had no ²H, and no ¹⁴N in a molecule. Where water or a CH₃, NH₃ or NH₄ group turns, a measured coupling is an average, and can be far smaller.", "The remaining notes are on the crystal's structure and ground state.", "In a crystal of molecules, the gap in r²SCAN+rVV10 was typically 35 to 45% narrower than by G₀W₀ in our tests."], "caution": "Some of these results are doubtful; see the notes after them.", "values": {"sites": {"C1": {"Vzz_1e21_V_per_m2": 3.99, "asymmetry": 0.35}, "C2": {"Vzz_1e21_V_per_m2": 0.76, "asymmetry": 0.39}, "C3": {"Vzz_1e21_V_per_m2": 3.07, "asymmetry": 0.4}, "C4": {"Vzz_1e21_V_per_m2": 2.83, "asymmetry": 0.23}, "C5": {"Vzz_1e21_V_per_m2": 2.8, "asymmetry": 0.07}, "C6": {"Vzz_1e21_V_per_m2": 0.69, "asymmetry": 0.44}, "C7": {"Vzz_1e21_V_per_m2": 1.8, "asymmetry": 0.6}, "C8": {"Vzz_1e21_V_per_m2": 2.62, "asymmetry": 0.1}, "C9": {"Vzz_1e21_V_per_m2": 2.63, "asymmetry": 0.35}, "C10": {"Vzz_1e21_V_per_m2": 2.87, "asymmetry": 0.94}, "C11": {"Vzz_1e21_V_per_m2": -2.91, "asymmetry": 0.93}, "H1": {"Vzz_1e21_V_per_m2": 2.98, "asymmetry": 0.2, "isotope": "2H", "quadrupole_coupling_size_MHz": 0.206, "highest_NQR_line_MHz": 0.164}, "H2": {"Vzz_1e21_V_per_m2": 3.26, "asymmetry": 0.15, "isotope": "2H", "quadrupole_coupling_size_MHz": 0.225, "highest_NQR_line_MHz": 0.177}, "H3": {"Vzz_1e21_V_per_m2": 2.76, "asymmetry": 0.03, "isotope": "2H", "quadrupole_coupling_size_MHz": 0.191, "highest_NQR_line_MHz": 0.144}, "H4": {"Vzz_1e21_V_per_m2": 2.93, "asymmetry": 0.18, "isotope": "2H", "quadrupole_coupling_size_MHz": 0.202, "highest_NQR_line_MHz": 0.161}, "H5": {"Vzz_1e21_V_per_m2": 2.87, "asymmetry": 0.07, "isotope": "2H", "quadrupole_coupling_size_MHz": 0.199, "highest_NQR_line_MHz": 0.152}, "H6": {"Vzz_1e21_V_per_m2": 2.87, "asymmetry": 0.07, "isotope": "2H", "quadrupole_coupling_size_MHz": 0.199, "highest_NQR_line_MHz": 0.152}, "H7": {"Vzz_1e21_V_per_m2": 3.5, "asymmetry": 0.16, "isotope": "2H", "quadrupole_coupling_size_MHz": 0.242, "highest_NQR_line_MHz": 0.191}, "H8": {"Vzz_1e21_V_per_m2": 2.77, "asymmetry": 0.03, "isotope": "2H", "quadrupole_coupling_size_MHz": 0.192, "highest_NQR_line_MHz": 0.145}, "H9": {"Vzz_1e21_V_per_m2": 2.8, "asymmetry": 0.05, "isotope": "2H", "quadrupole_coupling_size_MHz": 0.194, "highest_NQR_line_MHz": 0.148}, "H10": {"Vzz_1e21_V_per_m2": 3.65, "asymmetry": 0.17, "isotope": "2H", "quadrupole_coupling_size_MHz": 0.252, "highest_NQR_line_MHz": 0.2}, "H11": {"Vzz_1e21_V_per_m2": 2.92, "asymmetry": 0.07, "isotope": "2H", "quadrupole_coupling_size_MHz": 0.202, "highest_NQR_line_MHz": 0.155}, "H12": {"Vzz_1e21_V_per_m2": 2.97, "asymmetry": 0.19, "isotope": "2H", "quadrupole_coupling_size_MHz": 0.205, "highest_NQR_line_MHz": 0.164}, "O": {"Vzz_1e21_V_per_m2": -13.6, "asymmetry": 0.57, "isotope": "17O", "quadrupole_coupling_size_MHz": 8.39, "highest_NQR_line_MHz": 2.38}, "N1": {"Vzz_1e21_V_per_m2": -6.17, "asymmetry": 0.44, "isotope": "14N", "quadrupole_coupling_size_MHz": 3.05, "highest_NQR_line_MHz": 2.62}, "N2": {"Vzz_1e21_V_per_m2": -6.0, "asymmetry": 0.33, "isotope": "14N", "quadrupole_coupling_size_MHz": 2.97, "highest_NQR_line_MHz": 2.47}, "N3": {"Vzz_1e21_V_per_m2": -6.29, "asymmetry": 0.64, "isotope": "14N", "quadrupole_coupling_size_MHz": 3.11, "highest_NQR_line_MHz": 2.83}, "N4": {"Vzz_1e21_V_per_m2": -7.71, "asymmetry": 0.34, "isotope": "14N", "quadrupole_coupling_size_MHz": 3.81, "highest_NQR_line_MHz": 3.18}, "N5": {"Vzz_1e21_V_per_m2": -12.0, "asymmetry": 0.16, "isotope": "14N", "quadrupole_coupling_size_MHz": 5.95, "highest_NQR_line_MHz": 4.7}, "N6": {"Vzz_1e21_V_per_m2": 7.2, "asymmetry": 0.81, "isotope": "14N", "quadrupole_coupling_size_MHz": 3.56, "highest_NQR_line_MHz": 3.39}, "Cl1": {"Vzz_1e21_V_per_m2": 36.1, "asymmetry": 0.13, "Vzz_axis": "towards a neighbouring C", "isotope": "35Cl", "quadrupole_coupling_size_MHz": 71.3, "highest_NQR_line_MHz": 35.8}, "Cl2": {"Vzz_1e21_V_per_m2": 35.7, "asymmetry": 0.17, "Vzz_axis": "towards a neighbouring C", "isotope": "35Cl", "quadrupole_coupling_size_MHz": 70.6, "highest_NQR_line_MHz": 35.5}}}, "structure": {"cell": {"a": 7.394, "b": 9.506, "c": 10.456, "alpha": 107.38, "beta": 107.88, "gamma": 101.37}, "sites": [["C", "2i", 0.0946, 0.2388, 0.0714], ["C", "2i", 0.1639, 0.4132, 0.1251], ["C", "2i", 0.1692, 0.3442, 0.5466], ["C", "2i", 0.1926, 0.9516, 0.4544], ["C", "2i", 0.1925, 0.8227, 0.3481], ["C", "2i", 0.2701, 0.2363, 0.5775], ["C", "2i", 0.2742, 0.1016, 0.4639], ["C", "2i", 0.2882, 0.4789, 0.7918], ["C", "2i", 0.278, 0.8414, 0.251], ["C", "2i", 0.3674, 0.1199, 0.369], ["C", "2i", 0.3701, -0.01, 0.2638], ["H", "2i", 0.0232, 0.6017, 0.6044], ["H", "2i", 0.0469, 0.2406, 0.3212], ["H", "2i", 0.0322, 0.4521, 0.1026], ["H", "2i", 0.109, 0.0424, 0.9345], ["H", "2i", 0.1313, 0.9387, 0.5336], ["H", "2i", 0.128, 0.7069, 0.3418], ["H", "2i", 0.2344, 0.2185, 0.9298], ["H", "2i", 0.2456, 0.4611, 0.2431], ["H", "2i", 0.2593, 0.4563, 0.0748], ["H", "2i", 0.291, 0.7002, 0.8867], ["H", "2i", 0.2796, 0.7423, 0.1676], ["H", "2i", 0.4344, 0.627, 1.0028], ["O", "2i", 0.0156, 0.8287, 0.8806], ["N", "2i", 0.0532, 0.3223, 0.4125], ["N", "2i", 0.1541, 0.1613, 0.9722], ["N", "2i", 0.1836, 0.4672, 0.6575], ["N", "2i", 0.3253, 0.6087, 0.9058], ["N", "2i", 0.3458, 0.2462, 0.7124], ["N", "2i", 0.3554, 0.3656, 0.8234], ["Cl", "2i", 0.5022, 0.9888, 0.8457], ["Cl", "2i", 0.4959, 0.304, 0.3916]], "relaxed_in": "r²SCAN+rVV10", "starting_structure": "a measured one from the Crystallography Open Database"}, "ground_state": {"method": "r²SCAN+rVV10", "program": "dft", "energy_above_hull_meV_per_atom": 250, "magnetic_order": "none"}, "notes_on_the_results": {"notes": ["By Löwdin's projections, Cl1's p orbital along the axis of Vzz holds 1.26 electrons, and the two across it 1.93 each on average; Cl2's p orbital along the axis of Vzz holds 1.26 electrons, and the two across it 1.93 each on average. These counts move charge from anions to cations, so they compare only between sites with like neighbours, and to about 0.03 electron. In our tests such counts followed large changes of a gradient, but not always those of about 10%.", "Where the asymmetry is near 1, Vzz's sign and axis say little.", "The remaining notes are on the crystal's structure and ground state.", "Its volume ends 7% smaller than in the measured structure from which it began. The calculation leaves out thermal and zero-point expansion."]}, "run_times": {"this_property": ["r²SCAN+rVV10 single point with electric field gradients (64 atoms, 80 k-points): 52 s on 16 vCPUs (Intel Xeon).", "r²SCAN+rVV10 single point (64 atoms, 80 k-points): 95 s on 16 vCPUs (Intel Xeon).", "Together these used 39 vCPU-minutes."]}}